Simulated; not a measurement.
{"formula": "Au7P10I", "space_group": "P-62m", "property": "refractive index and optical absorption", "method": {"name": "r²SCAN by independent particles, moved to HSE06's gap, without excitons, local fields, phonons or spin–orbit coupling", "program": "dft", "known_error": "In our tests on 54 crystals with direct gaps over 1.2 eV, it missed the refractive index measured below the gap by 3% on average, while Abbe numbers were about a quarter too high, and absorption near the edge was often only half the measured."}, "notes": ["If p, d or f levels of Au and I form a band edge, spin–orbit coupling mixes them, which can brighten a weak or forbidden transition, though not one that parity forbids, and can shrink the spread between polarisations.", "The onsets share the error of HSE06's gap. In our tests on 150 semiconductors to which it gave 1 to 4 eV, HSE06 missed the measured gap by 0.3 eV on average, and was up to about 1 eV too narrow in ionic ones.", "The remaining notes are on the crystal's structure and ground state.", "A real form can lie above another if it is made at high pressure or temperature. DFT can also misrank two forms, as r²SCAN puts rutile above anatase, and hcp Co above bcc."], "caution": "Some of these results are doubtful; see the notes after them.", "structure": {"cell": {"a": 6.224, "c": 11.288}, "sites": [["Au", "2c", "1/3", "2/3", 0], ["Au", "2e", 0, 0, 0.2711], ["Au", "3g", 0.448, 0, 0.5], ["P", "4h", "1/3", "2/3", 0.2058], ["P", "6i", 0.3749, 0, 0.2967], ["I", "1a", 0, 0, 0]], "relaxed_in": "r²SCAN", "starting_structure": "a calculated one from the Materials Project"}, "values": {"refractive_index_at_long_wavelengths": 3.58, "electronic_permittivity": 12.8, "refractive_index_at_589_nm": 4.24, "refractive_index_at_589_nm_by_polarisation": {"across c": 4.48, "along c": 3.71}, "birefringence_at_long_wavelengths": 0.238, "birefringence_at_589_nm": 0.771, "abbe_number": null, "onset_of_direct_absorption_at_1_per_μm_eV": 1.43, "onset_above_band_gap_eV": 0.38, "onset_of_direct_absorption_at_10_per_μm_eV": 1.86, "direct_absorption_at_589_nm_per_μm": 17, "efficiency_of_an_ideal_solar_cell_0.5_μm_thick_by_direct_absorption_percent": 24.4}, "ground_state": {"method": "r²SCAN", "program": "dft", "energy_above_hull_meV_per_atom": 15, "magnetic_order": "none"}, "notes_on_the_results": {"notes": ["Every transition is moved up by 0.34 eV, which makes the least direct gap 1.18 eV, as in HSE06. The band gap in HSE06 is 1.05 eV, and without phonons nothing is absorbed between the two.", "The transition across r²SCAN's least direct gap, at M, is weak: its Kane energy 2|p|²/m is 0.41 eV, as a mean over polarisations (0.62 across c and 0.00 along c). The first transition at that point whose mean Kane energy is 1 eV or more lies 0.30 eV higher.", "Some polarisation reaches 1 per μm at 1.30 eV, and at 1.45 eV all of them do, a spread of 0.16 eV. By axis, it is first reached at 1.30 eV across c and 1.45 eV along c.", "Up to 8 eV, the mean ε₂, smoothed by 0.1 eV, has a peak of 19 at 3.6 eV.", "Light of 589 nm lies above the direct gap, so the index there is the real part of a complex one, which we haven't tested and which can change fast with the wavelength. The mean index rises by 0.0976 from 656 to 486 nm, for an Abbe number of 33.1, which doesn't count, since the crystal absorbs at or near those wavelengths.", "Sunlight (AM1.5G) offers 45.8 mA/cm² above the band gap of 1.05 eV, of which a film 500 nm thick on a mirror, with no reflection at its front, absorbs 35.4 by direct transitions. With only the radiative loss of a perfect absorber with that gap, a film's efficiency would be 24.4%.", "Spin–orbit coupling, which is left out, narrows the least direct gap by 0.11 eV, and may move the onsets by as much.", "The remaining notes are on the crystal's structure and ground state.", "The crystal lies 15 meV per atom above another structure of this formula, a measured one (COD 2105398) in space group P-31m.", "In our tests on compounds of Rh, Ir, Pd, Pt or Au with oxygen or a halogen, so narrow a gap in r²SCAN was typically 45 to 65% narrower than HSE06's, which may itself be too wide."]}, "run_times": {"this_property": ["HSE06 single point with band energies (18 atoms, 75 k-points, bands at 6 k-points): 83 s on 16 vCPUs (AMD EPYC).", "r²SCAN single point with independent-particle optics (18 atoms, 144 k-points, 172 bands, k·p interpolation between the k-points): 2.1 min on 4 vCPUs (AMD EPYC).", "r²SCAN single point with independent-particle optics (18 atoms, 144 k-points, 1 k-point for the optics, 26 empty bands): 53 s on 4 vCPUs (AMD EPYC).", "Together these used 34 vCPU-minutes."]}}